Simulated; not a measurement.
{"step": "Ti(CH3)2Cp2* + H* → Ti(CH3)Cp2* + CH4*", "covered_by": "H*, 24 in the cell, or 13.2 a nm²", "abbreviations": {"Cp": "cyclopentadienyl, C5H5"}, "face": "C54-TiSi₂(111)", "about": "Part of a network of reactions for the thermal atomic layer deposition of TiSi2 on itself. The slab was cut from the crystal at rev-vdW-DF2's lattice (a = 4.805, b = 8.267, c = 8.541 Å), and is 6.9 Å thick, with its lowest 42% of atoms held and Si outermost. In rev-vdW-DF2 it had the lowest surface energy of 26 endings of 9 low-index faces that aren't polar, each in its smallest cell, at chemical potentials midway between those of the film's equilibria with its two neighbouring solids. In rev-vdW-DF2's tests of this slab with Cl, CO and an adatom, a finer k-mesh than the energies' moved an energy of adsorption by up to 0.01 eV (1.1%), a wider cell (where the site was the same) by 0.006 eV (0.5%), and more held layers by 0.04 eV (3.5%), where the percentages are of those energies' mean size. The film is taken to be this form of the crystal, though it may grow in another, or be amorphous.", "method": "Plane-wave PAW DFT in our DFT code. rev-vdW-DF2 made the structures and vibrations, from starts that learned potentials proposed, and r²SCAN+rVV10, optB88-vdW and RPBE are single points on those structures. optB88-vdW is close kin to rev-vdW-DF2, so their agreement shows little. RPBE has no dispersion, so it binds large fragments too weakly, to the slab and to each other. A star marks what is adsorbed. Energies are electronic, with no zero-point energy unless they say so. PET-MAD ran with D3 dispersion. The slab is Ti32Si64, with its lowest 40 atoms held, in a cell of 1.82 nm² by 27.5 Å, with a dipole correction. Its k-mesh is 2×2 shifted for structures and 2×2 shifted for energies, which are extrapolated from a Gaussian smearing of 0.2 eV. Each energy had a search for lower electronic states. rev-vdW-DF2's also tested for a magnet, and the other methods have spin only where it found one. In a bond or a structure the slab's atoms are marked (s) and the layer's (l), and z is from the slab's highest atom under the layer alone. Atoms count as bonded within 1.22 times the sum of their covalent radii plus 0.1 Å, and hollows of different stacking aren't told apart. Wavenumbers are with the slab held still, so by the reduced mass the stretch of a bond to one of its atoms is too low, by up to about half where that atom is much the lighter. The layer is held still too, so the stretch of a heavy atom's bond to one of its light atoms can be several times too low. The layer's copies are spectators, and whatever the equation names is added to them. Every structure has that same count, which stay whole on the slab but are arranged anew, and its energy is taken against the layer alone, as its own search arranged it, which needn't be the lowest way. What is added can squeeze the spectators into the rest of a small cell, which can cost more than on a wide face at this coverage. Only a metal atom that is added, bare or in a complex, may bond to spectators, and not if one of its ligands is their like. Any other bond to one counts as another species, and so as another step. Whether such a layer would form, or last at a process's temperature, isn't tested here. Each reactant and product is at its lowest found, in a cell of its own with the whole layer. But Ti(CH3)2Cp2* was sought by landing the free molecule, so a lower form may lie behind a barrier. A path may pass through such a form, and the values still count from the given one.", "the_layer_alone_in_rev-vdW-DF2": {"copies_by_their_bonds": {"H to 1 Si and 1 Ti": 18, "H to 1 Si": 5, "H to 1 Si and 2 Ti": 1}, "it_rebuilds_the_face": "It moves atoms of the slab by up to about 1.4 Å."}, "search": "The learned potential PET-MAD began 18 scans and 40 guesses with the bonds half made, tried tops in 112 further arrangements of the spectators, and refined the lowest. DFT tried 2 of its lowest paths, and a lower one may exist. Moves between sites, of the spectators too, are taken to be faster than the step.", "known_errors": ["Against 15 barriers of small molecules on Ru, Rh, Ir and NiAl, derived from measurements (three are those of functionals that match molecular beams, one of them RPBE), the mean absolute error was 0.41 eV (46% of the mean size) in rev-vdW-DF2, 0.50 (55%) in r²SCAN+rVV10, 0.35 (39%) in optB88-vdW and 0.16 (18%) in RPBE. On average rev-vdW-DF2 put the 7 from the gas 0.56 eV (77%) too low, the 5 splittings on the surface 0.29 eV (31%) too low and the 3 recombinations 0.28 eV (22%) too high. In rev-vdW-DF2, 29 differences between them of over 0.2 eV (0.87 on average) were 58% off, and 86% had the right sign. So rev-vdW-DF2 missed our pass mark (0.2 eV and 25%, with differences under 50% off and 85% right in sign). RPBE met it. Trends between faces are barely tested. No measured case had a halogen, a precursor or a large ligand, or was on Mo or a silicide.", "In all 26 whole reactions that were checked against tabulated enthalpies (of metal halides, carbonyls and RuO₄), all four methods put the way from the gaseous precursor to the film too far uphill, by a mean 1.6 to 1.9 eV a molecule (47% to 57% of the mean size). Their spread doesn't show this error, and how it's shared among the steps is unknown.", "That check is of clean faces. Among spectators only two values were checked, water's binding among O on Ru and CO's barrier to burning among O on Rh (with 0.44 of a layer, against the measured 0.5), and the mean absolute error was 0.18 eV (20% of the mean size) in rev-vdW-DF2, 0.33 (37%) in r²SCAN+rVV10, 0.18 (21%) in optB88-vdW and 0.27 (30%) in RPBE. These are too few for a pass.", "A lower arrangement may exist. A fragment that is no step's reactant has seldom had such a start.", "Of 161 random states and tops on covered faces, a search twice as long from another seed found one lower by over 0.1 eV for 29 (18%), by 1.12 eV at most, and only a higher one for 25. It found one for 1 of the 2 that had none.", "In 14 random cases with no spin in the narrower cells, VASP's r²SCAN+rVV10 gave the saddles' heights over their two ends within 0.008 eV of this program's on average (1.0% of their mean size), and 0.04 eV at worst."], "outcome": "On the lowest proposed path DFT couldn't converge this step's saddle, so the barrier is only an estimate, which may be too high or too low. The top is no stationary point: DFT relaxed it with its reacting coordinates held where PET-MAD's path was highest, and with springs on any other bond within the adsorbate that was about to part. ", "top_above_the_reactants_eV": {"clean": {"rev-vdW-DF2": 0.95, "r²SCAN+rVV10": 0.97, "optB88-vdW": 1.04, "RPBE": 0.97}}, "in_rev-vdW-DF2": {"apart": {"Ti(CH3)2Cp2*": "it lies clear of the slab", "H*": "H to 1 Si"}, "at_the_top": {"bonds_to_the_slab_Å": {"H30–Si(s)": [1.75]}, "own_bonds_Å": {"Ti1–C2": 2.32, "Ti1–C6": 2.17, "Ti1–C10": 2.42, "Ti1–C12": 2.42, "C10–C12": 1.41, "Ti1–C14": 2.37, "C12–C14": 1.42, "Ti1–C16": 2.36, "C14–C16": 1.42, "Ti1–C18": 2.4, "C10–C18": 1.42, "C16–C18": 1.42, "Ti1–C20": 2.35, "Ti1–C22": 2.38, "C20–C22": 1.42, "Ti1–C24": 2.42, "C22–C24": 1.41, "Ti1–C26": 2.42, "C24–C26": 1.42, "Ti1–C28": 2.39, "C20–C28": 1.42, "C26–C28": 1.41}, "bader_charge_e": -0.02, "bader_charges_e": {"Ti1": 1.68, "C2": -0.39, "C6": -0.37, "C10": -0.11, "C12": -0.12, "C14": -0.15, "C16": -0.14, "C18": -0.12, "C20": -0.15, "C22": -0.13, "C24": -0.13, "C26": -0.12, "C28": -0.11}, "work_function_eV": {"the_layer_alone": 4.49, "with_it": 3.82}, "wavenumbers_cm-1": "978i 28 36 37 50 56 57 61 84 181 193 203 225 237 246 254 260 282 298 311 332 389 418 473 514 591 594 599 601 620 683 709 800 808 810 814 819 825 830 832 833 839 894 898 901 911 913 998 1009 1011 1014 1017 1054 1057 1059 1062 1106 1119 1133 1134 1252 1253 1315 1343 1365 1368 1371 1372 1396 1400 1432 1433 1436 1437 2920 2965 2999 3014 3111 3123 3130 3131 3133 3138 3143 3146 3153 3158 3162 3170", "to_the_nearest_spectators_Å": ["H13–H(l) 2.10", "H30–H(l) 2.26", "H4–H(l) 2.27"]}}, "notes": ["Some of the clean face's values are from a cell of another width."], "notes_on_the_results": {"doubts": ["Ti(CH3)2Cp2*, with the layer, moves an atom of the slab by about 1.36 Å, so it doesn't simply lie on the face as that was cut.", "H*, with the layer, moves an atom of the slab by about 1.39 Å, so it doesn't simply lie on the face as that was cut.", "The top, with the layer, moves an atom of the slab by about 1.41 Å, so it doesn't simply lie on the face as that was cut."]}, "run_times": ["a search for a fragment's layers with the learned potential PET-MAD (139 atoms): 2,913 s on 16 vCPUs (AMD EPYC).", "anneals by molecular dynamics, and relaxations with a learned potential, and not DFT (120 atoms): 164 s on one shared H100.", "relaxations with a learned potential, and not DFT (120 atoms): 1 s on one shared H100.", "rev-vdW-DF2 relaxation of a slab in our DFT code, 5 runs (120 atoms): 75 to 170 s each on 16 vCPUs (AMD EPYC, Intel Xeon).", "rev-vdW-DF2 single point on a slab in our DFT code, with a search for lower electronic states, 4 runs (120 to 150 atoms): 47 to 301 s each on 16 vCPUs (AMD EPYC, Intel Xeon).", "a search for a fragment's poses with the learned potential PET-MAD (125 atoms): 930 s on 16 vCPUs (AMD EPYC).", "a search for a step's saddles with the learned potential PET-MAD, 2 runs (126 to 150 atoms): 3,158 to 3,286 s each on 16 vCPUs (AMD EPYC, Intel Xeon).", "a search for a fragment's poses among spectators with the learned potential PET-MAD (149 atoms): 1,101 s on 16 vCPUs (AMD EPYC).", "rev-vdW-DF2 search for a saddle and its ends in our DFT code, with the learned potential PET-MAD choosing the steps (150 atoms): 6,738 s on 16 vCPUs (Intel Xeon).", "r²SCAN+rVV10 single point on a slab in our DFT code, with a search for lower electronic states, 2 runs (120 to 150 atoms): 116 to 204 s each on 16 vCPUs (AMD EPYC, Intel Xeon).", "optB88-vdW single point on a slab in our DFT code, with a search for lower electronic states, 2 runs (120 to 150 atoms): 54 to 78 s each on 16 vCPUs (AMD EPYC, Intel Xeon).", "RPBE single point on a slab in our DFT code, with a search for lower electronic states, 2 runs (120 to 150 atoms): 38 to 69 s each on 16 vCPUs (Intel Xeon).", "rev-vdW-DF2 force constants of an adsorbate by finite differences in our DFT code, 5 runs (150 atoms): 1,089 to 1,765 s each on 16 vCPUs (AMD EPYC, Intel Xeon)."]}